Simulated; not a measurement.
{"formula": "MnPt5Sn", "space_group": "P4/mmm", "property": "optical response and colour of a metal", "method": {"name": "r²SCAN", "program": "dft", "known_error": "In our tests on 21 metals, its reflectance near 633 nm missed the measured one by 4 percentage points in the median, but by 19 to 28 in copper, TiN and AuAl₂, and in an earlier test by 38 in VN."}, "notes": ["The spectrum is that of independent particles, without local fields or spin–orbit coupling. The free electrons' damping isn't calculated, but taken as 0.1 eV. The transitions between bands are smeared by 0.1 eV, and their lifetimes, which would smooth peaks and dips, are left out.", "A reflectance is a flat surface's at normal incidence, and the colour is that of its mirror reflection in daylight. They and ε are means over polarisations. The film is free-standing and has that mean ε, and the sunlight is AM1.5G. The sphere is far smaller than the wavelength, and a value for a range is a mean over photon energy.", "These are the figures of the magnetic order that is given, and can change much with that order. The plasma energy and colour can be far off if the moments are false.", "The lowest plasmon is taken as the first energy at which ε₁ rises through zero with an ε₂ under 2, or under 5 if that zero is sharp. The strongest peak of energy loss can lie far higher. Over 8 eV ε₁ often grazes zero, so the plasmon can be many eV wide, and another zero could have counted. Its energy hasn't been tested against measurement.", "The remaining notes are on the crystal's structure and ground state.", "r²SCAN can give a metal moments that are too large, or that the real one lacks, and can choose the wrong order."], "values": {"unscreened_plasma_energy_of_free_electrons_eV": 5.28, "least_unscreened_plasma_energy_over_polarisations_eV": 4.56, "polarisation_of_plasmon_and_onset": "across c", "lowest_plasmon_eV": 21.13, "interband_onset_eV": null, "reflectance_percent": {"450 nm": 63, "550 nm": 62, "633 nm": 63, "650 nm": 63}, "permittivity_at_633_nm": {"ε1": -4.7, "ε2": 30}, "interband_ε2": {"0.5 eV": 38, "0.75 eV": 37, "1 eV": 35, "1.25 eV": 34, "1.5 eV": 38, "2 eV": 29, "3 eV": 15, "5 eV": 6.0}, "plasmonic_quality_−ε1/ε2_at_633_nm": 0.16, "colour_CIELAB": {"L*": 83, "a*": -1, "b*": -1, "C*": 1}, "sunlight_absorbed_by_an_opaque_piece_percent": 35, "daylight_through_a_10_nm_film_percent": 15, "width_of_hyperbolic_range_eV": 0.0, "absorption_of_a_small_sphere_in_water_um2_per_um3": {"400 to 700 nm": 12, "700 to 1350 nm": 4.0}, "mean_interband_ε2_from_800_to_2500_nm": 36}, "structure": {"cell": {"a": 3.911, "c": 7.707}, "sites": [["Mn", "1a", 0, 0, 0], ["Pt", "1c", 0.5, 0.5, 0], ["Pt", "4i", 0, 0.5, 0.2544], ["Sn", "1d", 0.5, 0.5, 0.5]], "relaxed_in": "r²SCAN", "starting_structure": "a guess, made by putting other elements into a structure that a learned potential had relaxed, and scaling its cell"}, "ground_state": {"method": "r²SCAN", "program": "dft", "energy_above_hull_meV_per_atom": 34, "magnetic_order": "ferromagnetic"}, "notes_on_the_results": {"notes": ["The free electrons' plasma energy is 5.28 eV (5.6 across c and 4.6 along c). The plasmon is given for light polarised across c, where the crystal conducts best. That polarisation's ε₁ first rises through zero at 8.75 eV, but with an ε₂ of 3.2 that is too damped to count as a plasmon. With such a loss a zero counts only if its width is under a fifth of its energy, and this one's width is more than that energy. The lowest zero that is sharp, or has little loss, is the plasmon at 21.13 eV.", "For light polarised across c, the ε₂ of the transitions between bands is already over 1 at 0.3 eV, the lowest energy that is looked at, so no onset is given. A clear window, in which it stays under 1 just above the plasmon, is looked for only where the plasmon lies under 5 eV.", "At 633 nm, depending on the polarisation, it reflects 61% across c and 66% along c, a contrast of 6 points by the unrounded values.", "The absorption of a small sphere of it in water has no strong, clear peak between 0.5 and 5 eV, but rises to 86 μm² per μm³ by 5 eV. The sphere's plasmon needs ε₁ near −3.5 and a small ε₂.", "From 0.85 eV to 1.58 eV, ε₁ is negative for one polarisation and positive for another. But to count as hyperbolic it has to be larger in size than ε₂ in both, and no such range is 0.05 eV wide. Within that stretch it comes nearest at 1.28 eV, where ε is −5.3 + 33i across c and 20 + 42i along c."]}, "run_times": {"this_property": ["r²SCAN single point with independent-particle optics (7 atoms, 810 k-points, 405-point k-mesh for the optics, 129 bands, k·p interpolation between the k-points, spin-polarised): 3.9 min on 4 vCPUs (AMD EPYC)."]}}